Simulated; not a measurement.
{"material": "amorphous SiO₂/largely crystalline HfO₂ with an oxide layer of 75% Mo and 25% Dy", "family": "dipole layers between amorphous silica and largely crystalline hafnia", "design": {"dopant": "Mo", "codopant": "Dy", "share": 25}, "added_cations_1e14_per_cm2": {"Dy": 1.81, "Mo": 5.44}, "method": "Learned potentials made this structure. NEP89 quenched the two films, and PET-MAD relaxed them, and then, with every mass set to 25 u, melted the middle of the stack at 5000 K, held it at 3200 K for 4.5 ps, cooled it to 1400 K in 9 ps and then to 100 K, and relaxed it. r²SCAN in our DFT code at 500 eV (PAW, Γ point, dipole correction) then relaxed it for up to 12 steps, towards 0.12 eV/Å. Atoms tagged 0 stayed where the potentials put them, and those tagged 2 moved as one body. The undoped stacks' and crystalline oxides' values were calculated beforehand in our DFT code, with the same PAW files. A threshold shift is the vacuum step of a blank, which is the same stack with a layer of HfO₂, less this stack's. The learned potential is poor for open 4f shells, so it melted Y in place of Dy, and only the DFT relaxation tells the two apart. There Dy is trivalent, with its 4f electrons held in the core, so their levels are left out of the gap.", "check_against_measurements": "This method missed its check: for six elements, differences between mean shifts were 0.32 V off, where 0.25 was allowed and predicting no change gives 0.44. That supports a large change's direction, and not its size. The other quantities are unchecked. Measured with Dy alone, in other stacks: about −0.25 V from a 1 nm cap, of which an unknown share reached the interface (Van Elshocht et al., Journal of Vacuum Science and Technology B 27, 209, 2009). No measured shift was compared for Mo.", "limits": "There is no silicon channel, gate metal or fixed charge, and the layer was put at the interface by hand. The potentials have no explicit long-range electrostatics. PET-MAD's energies favour large dipoles more than r²SCAN's do, so it probably exaggerates differences between layers. The slab's free faces can set its gap. The melt's height is fixed by an assumed volume for each oxide, which the added thickness mostly repeats.", "note": "This is one small glass. Its step scatters from glass to glass by 0.6 to 1.2 V, depending on the layer, so only the mean of many is a prediction. A state's shares are as our DFT code divides it among the atoms, and another division would give other shares.", "caution": "Some of these results are doubtful; see the notes after them.", "zero_of_the_shifts": "The blank only adds HfO₂ to HfO₂, which should shift nothing, yet its vacuum step lies 0.26 ± 0.05 V from that of the stack with no layer, for an unknown cause. So the zero of these shifts is unsure by about that much, and those from the blank were mostly more negative than the measured ones. This layer's mean shift is negative from the blank and positive from the stack with no layer, so the calculation doesn't show which way it moves a threshold.", "threshold_shift_of_all_cells_V": {"mean": -0.153, "standard_error": 0.077, "cells": 123, "mean_from_the_stack_with_no_layer": 0.105}, "r2SCAN": {"vacuum_step_hafnia_less_silica_eV": -0.784, "slab_gap_eV": 1.971, "highest_filled_state_shares": {"O": 0.95, "Si": 0.0, "Hf": 0.05, "Mo": 0.0, "Dy": 0.0}, "lowest_empty_state_shares": {"O": 0.36, "Si": 0.03, "Hf": 0.0, "Mo": 0.61, "Dy": 0.0}, "threshold_shift_V": -1.144, "largest_force_left_eV_per_angstrom": 0.113, "dopants": {"Dy": {"effective_coordination_number": 5.62, "oxygen_bond_angstrom": 2.282, "share_of_its_oxygens_on_Si": 0.08, "share_of_its_oxygens_on_Hf": 0.54}, "Mo": {"effective_coordination_number": 4.06, "oxygen_bond_angstrom": 1.787, "share_of_its_oxygens_on_Si": 0.24, "share_of_its_oxygens_on_Hf": 0.4}}, "Si_O_Si_bridges": 44, "oxygens_on_one_Si": 8, "O_O_bonds": 0}, "structure_from_the_learned_potentials": {"cell_angstrom": [10.5, 10.5, 30.0], "elements": "O O O O Si O O Si Si Si O O Si O O O O Si Si O O O O O Si Si O Si O O O O O Si Si Si O Si Si Si Si O O O O O O Si O O O O O O O O O O Si Si Si O O Si O O Si O O O Si O O O O O Hf O O Hf O O O O Hf O O O O O O O Hf O Hf O Hf O O Hf O O Hf Hf Hf Hf O Hf Hf O O Hf O O Hf O O O O O O Hf Hf O Hf O O O O O Hf Hf Hf O O Hf O Hf O O Hf O O O O O O O O O Mo O Dy O Mo O O Mo O O O Mo O O Mo O O O Dy Mo O O O", "tags": "10110100000110001001000101100101011111111000110110010101111011101001000121111222212212211111221112221112111221121212212121112112121222221221122211111111111111111111111111111", "positions_angstrom": [[3.088, 7.875, 9.281], [8.428, 9.501, 7.218], [1.393, 2.73, 9.226], [9.312, 7.231, 17.221], [6.46, 1.243, 5.742], [5.512, 5.666, 12.42], [7.334, 5.438, 5.459], [0.918, 10.482, 6.256], [5.293, 10.36, 7.987], [8.407, 6.592, 5.917], [3.147, 2.494, 5.825], [4.957, 2.778, 9.713], [7.022, 8.364, 10.927], [2.041, 4.934, 5.795], [6.105, 4.55, 7.709], [6.341, 0.931, 7.334], [4.784, 10.099, 9.501], [0.314, 2.493, 8.069], [7.405, 8.448, 7.914], [2.025, 10.132, 9.757], [0.814, 1.424, 6.979], [8.409, 8.034, 5.087], [5.873, 8.886, 7.525], [4.618, 5.301, 9.825], [0.693, 5.272, 6.663], [5.072, 10.051, 12.399], [5.187, 1.076, 11.828], [3.574, 0.929, 5.87], [9.287, 2.164, 8.462], [2.815, 1.734, 11.09], [3.861, 0.274, 7.346], [3.812, 9.284, 11.624], [2.281, 0.068, 5.358], [0.678, 9.512, 9.073], [1.36, 5.33, 11.75], [5.434, 4.179, 13.082], [4.254, 3.46, 12.253], [1.708, 6.956, 9.208], [9.344, 1.302, 9.931], [8.125, 2.725, 12.086], [3.426, 9.315, 10.039], [7.872, 6.982, 7.409], [10.147, 10.115, 5.308], [5.003, 0.852, 5.072], [8.17, 7.382, 11.573], [0.522, 8.004, 9.626], [0.218, 3.897, 7.328], [4.342, 2.257, 11.166], [1.318, 3.735, 11.768], [9.927, 5.966, 5.892], [1.153, 6.205, 7.891], [5.691, 7.504, 10.593], [7.592, 0.254, 5.082], [6.822, 5.616, 16.858], [3.555, 4.084, 7.836], [6.565, 9.479, 11.959], [2.378, 5.796, 12.937], [8.038, 1.599, 10.885], [1.41, 2.442, 10.808], [6.264, 4.364, 6.077], [5.672, 5.932, 10.838], [9.835, 10.33, 9.467], [1.903, 5.835, 10.345], [4.898, 4.13, 8.749], [7.111, 5.296, 10.423], [6.743, 2.852, 5.627], [3.355, 4.049, 6.21], [6.763, 3.304, 12.696], [0.94, 9.397, 7.46], [4.732, 4.597, 5.522], [8.635, 9.6, 5.609], [7.604, 8.772, 9.485], [4.559, 9.496, 23.113], [8.232, 2.77, 19.059], [1.993, 1.354, 16.811], [8.444, 4.212, 21.272], [9.653, 4.241, 19.593], [7.328, 0.75, 24.872], [2.03, 9.494, 22.906], [0.788, 2.496, 24.495], [7.327, 7.752, 24.884], [9.768, 9.383, 19.876], [7.327, 4.245, 24.878], [4.884, 4.25, 24.921], [4.355, 0.754, 19.667], [4.884, 7.744, 24.924], [4.563, 2.498, 23.108], [8.078, 7.703, 21.302], [6.099, 0.505, 20.682], [7.188, 8.192, 18.893], [3.158, 4.27, 21.28], [0.341, 3.347, 15.615], [6.033, 2.497, 24.501], [9.806, 9.496, 23.115], [4.396, 4.384, 19.663], [0.159, 9.567, 17.338], [7.173, 2.345, 20.794], [4.886, 0.749, 24.924], [7.279, 6.005, 22.923], [6.031, 9.496, 24.504], [0.629, 7.658, 20.9], [3.212, 7.854, 21.133], [1.431, 9.617, 20.903], [0.782, 5.997, 24.497], [1.685, 2.451, 20.763], [0.02, 7.836, 18.834], [3.25, 0.709, 21.31], [3.445, 7.746, 23.392], [6.027, 5.997, 24.504], [8.507, 0.85, 21.311], [2.942, 5.797, 19.229], [8.692, 7.748, 23.406], [0.578, 4.204, 21.119], [7.277, 9.498, 22.919], [7.136, 5.917, 20.798], [4.562, 5.998, 23.104], [10.14, 4.25, 24.926], [10.235, 0.666, 15.265], [2.081, 7.75, 24.87], [8.209, 5.72, 19.147], [9.808, 6.0, 23.111], [1.68, 5.928, 20.83], [7.867, 9.59, 20.562], [3.28, 2.588, 19.334], [3.448, 4.248, 23.389], [5.373, 6.32, 19.904], [7.03, 8.25, 16.15], [2.034, 2.499, 22.906], [5.975, 4.025, 20.842], [2.081, 4.243, 24.864], [3.955, 7.676, 19.188], [3.45, 0.747, 23.39], [8.696, 4.249, 23.404], [10.141, 0.748, 24.924], [9.81, 2.5, 23.112], [0.786, 9.494, 24.496], [0.634, 0.862, 21.221], [8.698, 0.748, 23.401], [2.081, 0.744, 24.86], [2.843, 9.346, 16.325], [4.889, 5.505, 16.279], [2.031, 6.003, 22.911], [10.139, 7.745, 24.928], [7.283, 2.502, 22.917], [0.03, 1.642, 11.03], [9.526, 5.794, 9.439], [4.662, 7.237, 17.303], [0.345, 5.832, 19.1], [1.948, 8.335, 18.69], [2.188, 0.216, 19.192], [2.487, 6.541, 14.603], [6.029, 0.8, 16.591], [5.007, 9.223, 15.955], [0.646, 2.987, 18.915], [9.604, 2.205, 15.149], [5.818, 2.18, 18.859], [5.202, 4.37, 14.643], [8.874, 5.742, 10.96], [2.564, 5.283, 15.889], [8.961, 2.257, 13.421], [4.301, 4.186, 17.578], [1.782, 10.19, 17.432], [10.411, 5.987, 12.07], [4.57, 9.569, 18.678], [7.564, 7.193, 17.455], [1.231, 7.621, 14.86], [8.243, 2.389, 16.378], [7.825, 0.186, 18.476], [2.084, 3.451, 17.383], [7.149, 1.56, 17.715], [4.124, 7.206, 14.794], [4.922, 9.94, 13.973], [8.989, 3.944, 11.474]]}, "structure_after_r2SCAN": {"cell_angstrom": [10.5, 10.5, 30.0], "elements": "O O O O Si O O Si Si Si O O Si O O O O Si Si O O O O O Si Si O Si O O O O O Si Si Si O Si Si Si Si O O O O O O Si O O O O O O O O O O Si Si Si O O Si O O Si O O O Si O O O O O Hf O O Hf O O O O Hf O O O O O O O Hf O Hf O Hf O O Hf O O Hf Hf Hf Hf O Hf Hf O O Hf O O Hf O O O O O O Hf Hf O Hf O O O O O Hf Hf Hf O O Hf O Hf O O Hf O O O O O O O O O Mo O Dy O Mo O O Mo O O O Mo O O Mo O O O Dy Mo O O O", "tags": "10110100000110001001000101100101011111111000110110010101111011101001000121111222212212211111221112221112111221121212212121112112121222221221122211111111111111111111111111111", "positions_angstrom": [[3.102, 7.856, 9.269], [8.428, 9.501, 7.218], [1.401, 2.729, 9.214], [9.331, 7.093, 17.237], [6.46, 1.243, 5.742], [5.587, 5.589, 12.434], [7.334, 5.438, 5.459], [0.918, 10.482, 6.256], [5.293, 10.36, 7.987], [8.407, 6.592, 5.917], [3.147, 2.494, 5.825], [4.976, 2.752, 9.682], [7.061, 8.326, 10.93], [2.041, 4.934, 5.795], [6.105, 4.55, 7.709], [6.341, 0.931, 7.334], [4.782, 10.092, 9.495], [0.314, 2.493, 8.069], [7.405, 8.448, 7.914], [2.033, 10.101, 9.768], [0.814, 1.424, 6.979], [8.409, 8.034, 5.087], [5.873, 8.886, 7.525], [4.638, 5.279, 9.847], [0.693, 5.272, 6.663], [5.098, 9.995, 12.403], [5.192, 1.019, 11.82], [3.574, 0.929, 5.87], [9.287, 2.164, 8.462], [2.841, 1.699, 11.054], [3.861, 0.274, 7.346], [3.837, 9.234, 11.617], [2.281, 0.068, 5.358], [0.688, 9.494, 9.072], [1.398, 5.297, 11.751], [5.483, 4.091, 13.066], [4.301, 3.411, 12.211], [1.718, 6.941, 9.209], [9.362, 1.282, 9.92], [8.18, 2.654, 12.106], [3.438, 9.29, 10.038], [7.872, 6.982, 7.409], [10.147, 10.115, 5.308], [5.003, 0.852, 5.072], [8.22, 7.346, 11.55], [0.534, 7.986, 9.626], [0.218, 3.897, 7.328], [4.371, 2.206, 11.133], [1.35, 3.701, 11.755], [9.927, 5.966, 5.892], [1.153, 6.205, 7.891], [5.736, 7.453, 10.616], [7.592, 0.254, 5.082], [6.9, 5.449, 16.776], [3.555, 4.084, 7.836], [6.597, 9.443, 11.956], [2.436, 5.724, 12.93], [8.066, 1.553, 10.882], [1.438, 2.414, 10.791], [6.264, 4.364, 6.077], [5.724, 5.878, 10.853], [9.846, 10.312, 9.452], [1.924, 5.818, 10.343], [4.898, 4.13, 8.749], [7.152, 5.249, 10.411], [6.743, 2.852, 5.627], [3.355, 4.049, 6.21], [6.811, 3.209, 12.716], [0.94, 9.397, 7.46], [4.732, 4.597, 5.522], [8.635, 9.6, 5.609], [7.609, 8.763, 9.482], [4.606, 9.343, 23.087], [8.314, 2.568, 19.023], [2.167, 1.15, 16.796], [8.487, 4.051, 21.235], [9.698, 4.074, 19.556], [7.375, 0.597, 24.847], [2.077, 9.342, 22.881], [0.835, 2.344, 24.469], [7.375, 7.6, 24.858], [9.829, 9.24, 19.875], [7.375, 4.092, 24.853], [4.932, 4.098, 24.895], [4.403, 0.592, 19.626], [4.932, 7.592, 24.898], [4.61, 2.346, 23.082], [8.152, 7.529, 21.267], [6.124, 0.311, 20.662], [7.188, 7.994, 18.912], [3.192, 4.12, 21.249], [0.529, 3.085, 15.544], [6.08, 2.344, 24.476], [9.854, 9.343, 23.09], [4.436, 4.259, 19.65], [0.211, 9.456, 17.303], [7.224, 2.171, 20.762], [4.933, 0.596, 24.898], [7.326, 5.852, 22.898], [6.079, 9.343, 24.479], [0.698, 7.509, 20.886], [3.285, 7.758, 21.089], [1.466, 9.481, 20.894], [0.83, 5.844, 24.472], [1.748, 2.295, 20.734], [0.051, 7.694, 18.827], [3.299, 0.569, 21.278], [3.492, 7.594, 23.367], [6.074, 5.845, 24.479], [8.541, 0.693, 21.282], [2.968, 5.662, 19.202], [8.739, 7.596, 23.38], [0.606, 4.036, 21.099], [7.325, 9.345, 22.894], [7.18, 5.753, 20.768], [4.609, 5.846, 23.079], [10.187, 4.098, 24.9], [10.528, 0.418, 15.026], [2.128, 7.597, 24.845], [8.211, 5.514, 19.099], [9.855, 5.848, 23.086], [1.697, 5.754, 20.81], [7.91, 9.422, 20.553], [3.357, 2.427, 19.301], [3.495, 4.095, 23.364], [5.396, 6.171, 19.928], [7.072, 8.111, 16.151], [2.082, 2.346, 22.881], [6.022, 3.846, 20.783], [2.128, 4.091, 24.838], [3.984, 7.523, 19.168], [3.497, 0.594, 23.364], [8.743, 4.096, 23.378], [10.188, 0.596, 24.898], [9.858, 2.348, 23.086], [0.834, 9.342, 24.471], [0.682, 0.736, 21.206], [8.745, 0.595, 23.376], [2.128, 0.592, 24.835], [2.881, 9.106, 16.284], [4.962, 5.361, 16.273], [2.079, 5.85, 22.885], [10.186, 7.592, 24.902], [7.33, 2.35, 22.892], [0.06, 1.612, 11.007], [9.58, 5.718, 9.451], [4.781, 7.072, 17.314], [0.354, 5.702, 19.111], [1.985, 8.162, 18.639], [2.224, 0.039, 19.173], [2.543, 6.4, 14.629], [6.161, 0.616, 16.54], [5.06, 9.09, 15.965], [0.736, 2.869, 18.87], [9.81, 1.93, 15.07], [5.924, 1.949, 18.812], [5.215, 4.239, 14.622], [8.915, 5.691, 10.971], [2.611, 5.109, 15.878], [9.024, 2.129, 13.409], [4.381, 4.042, 17.574], [1.863, 9.988, 17.406], [10.449, 5.943, 12.081], [4.57, 9.438, 18.565], [7.58, 7.032, 17.446], [1.261, 7.444, 14.904], [8.522, 1.999, 16.368], [7.864, -0.05, 18.512], [2.196, 3.241, 17.338], [7.273, 1.33, 17.694], [4.183, 7.068, 14.825], [4.952, 9.848, 13.972], [9.017, 3.894, 11.503]]}, "notes_on_the_results": {"known_limit": "Where our DFT code holds a lanthanide's 4f shell in the core, it uses pslibrary's PAW files with an added f projector. That projector was set by agreement with VASP, so a repeat in VASP isn't wholly independent. "}, "run_times": ["melt and quench of 2 cells with the learned potential PET-MAD, 64 runs (173 atoms): 3,286 to 8,444 s each on 4 vCPUs (AMD EPYC, Intel Xeon).", "r²SCAN relaxation in our DFT code, 126 runs (173 atoms): 131 to 970 s each on 16 vCPUs (AMD EPYC, Intel Xeon).", "HSE06 single point in our DFT code, 4 runs (173 atoms): 811 to 1,374 s each on 16 vCPUs (AMD EPYC, Intel Xeon)."]}